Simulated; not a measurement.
{"formula": "Mg2RhPt9", "space_group": "P4/mmm", "property": "relaxed structure and formation energy", "method": {"name": "r²SCAN", "program": "our DFT code", "known_error": "On alloys and other crystals with few anions or none in our tests, it missed measured formation enthalpies by 0.05 eV per atom and volumes by 1.5% on average. Its competing phases and elements may have used any of our builds. Put on one zero, their energies agreed within 0.13 meV per atom in nine of ten, but about one magnetic run in fifty ended in another state."}, "notes": ["A learned potential took the relaxation's first steps, and DFT finished it. No distortion of lower symmetry was looked for, except any that an order of spins or orbitals brings, so the crystal may be unstable against one.", "The values with spin–orbit coupling rest on a further run, with no atom moved and the spins started along c. All the others leave it out. In our tests on six compounds, our DFT code and VASP differed by 0.01 eV per atom on average in the coupling's effect on the formation energy.", "The hull is built from a list of measured and predicted phases of these elements, in the same method. Most of those were relaxed by a learned potential and then loosely by DFT, which in a few left the potential's cell as it was.", "In our tests the cohesive energies of 22 transition metals missed by 0.4 eV per atom on average, and a compound carries its elements' errors in proportion.", "The states at the Fermi level are averaged over about 0.1 eV.", "A label such as Pt1 counts that element's sites, in the structure's order.", "The formation energy is relative to hcp Mg, fcc Rh and fcc Pt.", "Our list of phases has no other structure of this formula, so none was compared.", "The magnetic orders were compared without spin–orbit coupling, which is strong on Rh, and can change which is lowest.", "r²SCAN can give a metal moments that are too large, or that the real one lacks, and can choose the wrong order."], "caution": "Some of these results are doubtful; see the notes after them.", "values": {"formation_energy_eV_per_atom": -0.431, "energy_above_hull_meV_per_atom": 4, "cohesive_energy_eV_per_atom": 5.43, "band_gap_eV": 0.0, "states_at_fermi_level_per_eV_per_atom": 0.87, "unenhanced_sommerfeld_coefficient_mJ_per_K2_per_mol_of_atoms": 2.04, "density_g_per_cm3": 17.48, "volume_Å3_per_atom": 15.1, "magnetic_order": "antiferromagnetic", "kind_of_order_is_decided_in_this_method": false, "net_moment_μB_per_formula_unit": 0.0, "formation_energy_with_spin_orbit_eV_per_atom": -0.412, "band_gap_with_spin_orbit_eV": 0.0, "states_at_fermi_level_with_spin_orbit_per_eV_per_atom": 0.89, "dimensions_of_bonding": 3, "is_polar": false, "nearest_neighbours_Å": {"Mg–Pt": 2.76, "Pt–Pt": 2.77, "Rh–Pt": 2.77}, "neighbours": {"Mg": "12 Pt (4 at 2.76, 4 at 2.77 and 4 at 2.80 Å) [cuboctahedron]", "Rh": "12 Pt at 2.77 Å [cuboctahedron]", "Pt1": "8 Pt at 2.77 Å and 4 Rh at 2.77 Å [cuboctahedron]", "Pt2": "4 Mg at 2.76 Å and 8 Pt at 2.77 Å [cuboctahedron]", "Pt3": "4 Mg at 2.77 Å and 8 Pt (4 at 2.77 and 4 at 2.79 Å) [cuboctahedron]", "Pt4": "2 Rh at 2.77 Å, 8 Pt (6 at 2.77 and 2 at 2.79 Å) and 2 Mg at 2.80 Å [cuboctahedron]"}, "shortest_distances_of_other_pairs_Å": {"Mg–Mg": 3.9, "Rh–Rh": 3.92, "Mg–Rh": 3.95}, "lowest_mixture_of_other_formulas": [{"formula": "MgPt7", "space_group": "Fm-3m", "share_of_atoms": 0.444, "formation_energy_eV_per_atom": -0.348, "structure_is_from": "the Materials Project"}, {"formula": "MgPt3", "space_group": "Pm-3m", "share_of_atoms": 0.444, "formation_energy_eV_per_atom": -0.625, "structure_is_from": "the Materials Project"}, {"formula": "Rh3Pt", "space_group": "I4/mmm", "share_of_atoms": 0.111, "formation_energy_eV_per_atom": -0.023, "structure_is_from": "the Materials Project"}], "energy_above_that_mixture_meV_per_atom": 4}, "structure": {"cell": {"a": 3.919, "c": 11.797}, "sites": [["Mg", "2g", 0, 0, 0.3348], ["Rh", "1a", 0, 0, 0], ["Pt", "1c", 0.5, 0.5, 0], ["Pt", "2e", 0, 0.5, 0.5], ["Pt", "2h", 0.5, 0.5, 0.3336], ["Pt", "4i", 0, 0.5, 0.1658]], "relaxed_in": "r²SCAN", "before_relaxation": {"source": "a calculated one from the Alexandria database", "space_group": "P4/mmm", "cell": {"a": 3.943, "c": 11.937}, "sites": [["Mg", "2g", 0, 0, 0.3348], ["Rh", "1a", 0, 0, 0], ["Pt", "1c", 0.5, 0.5, 0], ["Pt", "2e", 0, 0.5, 0.5], ["Pt", "2h", 0.5, 0.5, 0.3337], ["Pt", "4i", 0, 0.5, 0.1665]]}}, "notes_on_the_results": {"notes": ["The magnetic order is undecided, since the lowest states are too close to rank with confidence."]}, "run_times": {"relaxation_and_ground_state": ["The learned potential PET-MAD, first guess at the structure, which DFT may not use (12 atoms): 16 s on 4 vCPUs (AMD EPYC).", "Our DFT code, r²SCAN single point, 3 runs (12 atoms): from 11 s (256 k-points, light settings) to 21 s (256 k-points, spin-polarised, light settings) on 4 vCPUs (AMD EPYC), summing to 45 s.", "Our DFT code, r²SCAN single point, 9 runs (spin-polarised): from 16 s (12 atoms, 486 k-points) to 69 s (48 atoms, 64 k-points, light settings) on 16 vCPUs (AMD EPYC), summing to 4.2 min.", "Our DFT code, r²SCAN relaxation, 3 runs (spin-polarised): from 13 s (12 atoms, 196 k-points, 5 steps) to 53 s (24 atoms, 324 k-points, 4 steps) on 16 vCPUs (AMD EPYC), summing to 92 s.", "Our DFT code, r²SCAN single point with band energies (24 atoms, 324 k-points, bands at 77 k-points, spin-polarised): 62 s on 16 vCPUs (AMD EPYC).", "Our DFT code, r²SCAN single point with density of states (24 atoms, 98 k-points, 784-point k-mesh for the density of states, spin-polarised): 41 s on 16 vCPUs (AMD EPYC).", "Our DFT code, r²SCAN+SOC single point with density of states (24 atoms, 98 k-points, 784-point k-mesh for the density of states): 3.1 min on 16 vCPUs (AMD EPYC).", "Together these used 2.9 vCPU-hours."]}}